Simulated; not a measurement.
{"formula": "LiLa2ReO6", "space_group": "P2_1/c", "property": "refractive index and optical absorption", "method": {"name": "r²SCAN by independent particles, moved to HSE06's gap, without excitons, local fields, phonons or spin–orbit coupling", "program": "dft", "known_error": "We have no test on magnets, and in our tests on 54 other crystals with direct gaps over 1.2 eV, it missed the refractive index measured below the gap by 3% on average."}, "notes": ["Spin–orbit coupling, which is left out, may change the gap and this spectrum.", "The onsets share the error of HSE06's gap. In our one test on a magnet of a 4d or 5d metal HSE06's gap was about 2 eV wider than the measured one, and in 44 magnetic insulators of 3d metals it missed by 0.7 eV on average.", "The remaining notes are on the crystal's structure and ground state.", "The magnetic orders were compared without spin–orbit coupling, which is strong on Re, and can change which is lowest.", "r²SCAN can choose the wrong magnetic order, or give one to a crystal that really has none."], "caution": "Some of these results are doubtful; see the notes after them.", "values": {"refractive_index_at_long_wavelengths": 2.31, "electronic_permittivity": 5.31, "refractive_index_at_589_nm": 2.03, "refractive_index_at_589_nm_by_polarisation": {"at 46° from a": 1.75, "at 20° from c": 1.87, "at 39° from b": 2.42}, "birefringence_at_long_wavelengths": 0.117, "birefringence_at_589_nm": 0.672, "abbe_number": null, "onset_of_direct_absorption_at_1_per_μm_eV": 1.65, "onset_above_band_gap_eV": 0.08, "onset_of_direct_absorption_at_10_per_μm_eV": 1.76, "direct_absorption_at_589_nm_per_μm": 0.64, "efficiency_of_an_ideal_solar_cell_0.5_μm_thick_by_direct_absorption_percent": 23.0}, "structure": {"cell": {"a": 5.603, "b": 5.715, "c": 9.555, "beta": 125.19}, "sites": [["Li", "2a", 0, 0, 0], ["La", "4e", 0.2337, 0.0508, 0.747], ["Re", "2d", 0.5, 0, 0.5], ["O", "4e", 0.1653, 0.1995, 0.4541], ["O", "4e", 0.2637, 0.7224, 0.4551], ["O", "4e", 0.3449, 0.0192, 0.259]], "relaxed_in": "r²SCAN", "starting_structure": "a calculated one from the Materials Project"}, "ground_state": {"method": "r²SCAN", "program": "dft", "energy_above_hull_meV_per_atom": 35, "magnetic_order": "antiferromagnetic"}, "notes_on_the_results": {"notes": ["Every transition is moved up by 1.20 eV, which makes the least direct gap 1.65 eV, as in HSE06. The band gap in HSE06 is 1.57 eV, and without phonons nothing is absorbed between the two.", "The transition across r²SCAN's least direct gap is forbidden or nearly so: its Kane energy 2|p|²/m is under 0.01 eV. No transition at that point up to 3.0 eV higher has a mean Kane energy of 1 eV.", "The polarisations' onsets lie close together: their spread, from where one reaches 1 per μm to where all do, is 0.08 eV.", "Up to 9 eV, the mean ε₂, smoothed, has 6 peaks, of which the lowest in energy and the most prominent are 3.4 at 1.8 eV, 1.4 at 2.5 eV, 4.3 at 5.6 eV and 3.6 at 7.4 eV.", "Light of 589 nm lies above the direct gap, so the index there is the real part of a complex one, which we haven't tested and which can change fast with the wavelength. The mean index rises by 0.0558 from 656 to 486 nm, for an Abbe number of 18.7, which doesn't count, since the crystal absorbs at or near those wavelengths.", "Sunlight (AM1.5G) offers 26.5 mA/cm² above the band gap of 1.57 eV, of which a film 500 nm thick on a mirror, with no reflection at its front, absorbs 19.7 by direct transitions. With only the radiative loss of a perfect absorber with that gap, a film's efficiency would be 23.0%. That is as uncertain as the absorption near the edge.", "The shift exceeds the gap that it corrects, so the strength of the absorption near the edge is uncertain. Where that absorption is strong, the index is uncertain too, even at long wavelengths. In a magnet one shift for all transitions is crude, and those within an ion's own shell, which colour many such crystals, are missing. Its magnetic order, with its orbitals, has less symmetry than the given structure, and so adds to any difference between polarisations. Domains, or warmth, would average that part out. If p, d or f levels of Re form a band edge, spin–orbit coupling mixes them, which can brighten a weak or forbidden transition, though not one that parity forbids. r²SCAN misplaces the f levels of La, so the transitions from or to them are unreliable.", "HSE06 can hold up moments and open a false gap in a compound of a 4d or 5d metal that is really a metal, as many ruthenates and molybdates are.", "The remaining notes are on the crystal's structure and ground state.", "Without a U, the gap in r²SCAN of a compound with moments on an open d shell can be several times too narrow."]}, "run_times": {"this_property": ["HSE06 single point (40 atoms, 16 k-points, spin-polarised): 71 s on 32 vCPUs (AMD EPYC).", "r²SCAN single point with independent-particle optics, 2 runs (40 atoms, 96 k-points, spin-polarised): 1.8 min (1 k-point for the optics, 162 empty bands) and 1.7 h (227 empty bands) on 16 vCPUs (AMD EPYC).", "Together these used 28 vCPU-hours."]}}